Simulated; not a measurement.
{"formula": "CsPdAlF6", "space_group": "Pnma", "property": "orbital make-up of the electronic states", "method": {"name": "r²SCAN, with Löwdin's projections of the states", "program": "our DFT code", "known_error": "In our tests on 61 crystals, our DFT code and VASP agreed within 0.05 eV on a centre and 1 point on a share nine times in ten, but another choice of orbitals often changes a share by 10 to 60% of itself, and typically moves a centre by 0.1 eV, or by 0.3 for an early metal's d and 0.7 for a metal's p."}, "notes": ["Our DFT code projects the states on free atoms' orbitals, made orthogonal by Löwdin's method, and our own script averages over energy, so counts and shares are approximate.", "A shell's centre is the mean energy of the middle 80% of its filled states, over all its element's atoms, and its marks are the means around their 10% and 90% points. Its count includes its share of the bonds, so a formally empty shell has one too.", "What a shell has below the lowest energy that is counted, as in the 2s bands of N, O and F, is left out, so its count can be short.", "Energies are from the valence-band top, and states are counted down to −12 eV, or −17 for Cs 5p. A shell may have gaps between its marks, so its centre is a mean and needn't be a level. Weight in a distant band can pull a mark far out, and the centre too.", "The shares of the highest filled and the lowest empty state are means over any states that are degenerate with them. Those within 0.3 eV can differ, since a flatter band nearby can outweigh that state.", "The rest of the states lies in shells that aren't named, such as most elements' outer s, or in no orbital, as between the atoms. Most metals' empty p shells aren't projected on, so their neighbours' counts and shares take in part of that weight.", "The empty d shell of Cs isn't projected on, so the other atoms' shares take in part of that weight.", "These states are calculated without spin–orbit coupling, which would split Cs 5p.", "The remaining notes are on the crystal's structure and ground state.", "r²SCAN can choose the wrong magnetic order, or give one to a crystal that really has none."], "caution": "The crystal's structure or ground state is in some doubt; see the notes after the results.", "values": {"filled_shells": {"Cs 5p": {"electrons_per_atom": 5.9, "centre_eV": -6.61, "lower_mark_eV": -6.9, "upper_mark_eV": -5.3}, "Pd 4d": {"electrons_per_atom": 8.3, "centre_eV": -1.77, "lower_mark_eV": -5.1, "upper_mark_eV": -0.4}, "Al 3p": {"electrons_per_atom": 0.5, "centre_eV": -5.89, "lower_mark_eV": -7.4, "upper_mark_eV": -4.0}, "F 2p": {"electrons_per_atom": 5.7, "centre_eV": -4.17, "lower_mark_eV": -6.3, "upper_mark_eV": -2.5}}, "shares_within_0.3_eV_of_the_valence_band_top_percent": {"Pd 4d": 58, "F 2p": 38, "the rest": 4}, "shares_within_0.3_eV_of_the_conduction_band_bottom_percent": {"Pd 4d": 79, "F 2p": 17, "the rest": 4}, "shares_of_the_highest_filled_state_percent": {"Pd 4d": 59, "F 2p": 37, "the rest": 4}, "shares_of_the_lowest_empty_state_percent": {"Pd 4d": 79, "F 2p": 17, "the rest": 4}}, "structure": {"cell": {"a": 7.562, "b": 7.18, "c": 10.208}, "sites": [["Cs", "4c", 0.0009, 0.25, 0.3578], ["Pd", "4c", 0.2491, 0.25, 0.7496], ["Al", "4a", 0, 0, 0], ["F", "4c", 0.0008, 0.25, 0.0222], ["F", "4c", 0.4989, 0.25, 0.8482], ["F", "8d", 0.1676, 0.0172, 0.8754], ["F", "8d", 0.1696, 0.518, 0.1231]], "relaxed_in": "r²SCAN", "starting_structure": "a calculated one from the Materials Project"}, "ground_state": {"method": "r²SCAN", "program": "our DFT code", "energy_above_hull_meV_per_atom": 0, "magnetic_order": "antiferromagnetic"}, "notes_on_the_results": {"notes": ["The highest energy at which Cs 5p holds most of the states is −6.43 eV, with no empty range between that and the next filled states.", "The remaining notes are on the crystal's structure and ground state.", "The crystal's structure is within 0.1 Å of space group Imma.", "Without a U, the gap in r²SCAN of a compound with moments on an open d shell can be several times too narrow."]}, "run_times": {"this_property": ["Our DFT code, r²SCAN single point with density of states (36 atoms, 48 k-points, 384-point k-mesh for the density of states, spin-polarised): 3.4 min on 16 vCPUs (AMD EPYC)."]}}